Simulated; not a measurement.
{"formula": "ReNClF5", "space_group": "P2_1/m", "property": "refractive index and optical absorption", "method": {"name": "r²SCAN+rVV10 by independent particles, moved to HSE06's gap, without excitons, local fields, phonons or spin–orbit coupling", "program": "dft", "known_error": "In our tests on three crystals of molecules or rare-gas atoms the refractive index was 6 to 9% too high, partly because their relaxed cells are denser than the measured ones."}, "notes": ["If p, d or f levels of Re form a band edge, spin–orbit coupling mixes them, which can brighten a weak or forbidden transition, though not one that parity forbids.", "The onsets rest on HSE06's gap, which is too narrow in such crystals, and leave out excitons, which lower a real edge and so take back much of that error, or reverse it. In our two tests, that gap lay 0.3 and 0.4 eV above the measured edge of absorption.", "Coordinates of k are in the reciprocal axes of the conventional cell.", "The remaining notes are on the crystal's structure and ground state.", "In a crystal of molecules, the gap in r²SCAN+rVV10 was typically 35 to 45% narrower than by G₀W₀ in our tests."], "caution": "Some of these results are doubtful; see the notes after them.", "structure": {"cell": {"a": 4.702, "b": 8.217, "c": 6.345, "beta": 92}, "sites": [["Re", "2e", 0.0199, 0.25, 0.3117], ["N", "2e", 0.2291, 0.25, 0.5408], ["Cl", "2e", 0.4116, 0.25, 0.7526], ["F", "2e", 0.7815, 0.25, 0.0614], ["F", "4f", 0.2336, 0.5935, 0.5954], ["F", "4f", 0.2187, 0.0892, 0.1765]], "relaxed_in": "r²SCAN+rVV10", "starting_structure": "a calculated one from the Materials Project"}, "values": {"refractive_index_at_long_wavelengths": 1.91, "electronic_permittivity": 3.77, "refractive_index_at_589_nm": 1.99, "refractive_index_at_589_nm_by_polarisation": {"along b": 1.68, "at 32° from a": 1.7, "at 34° from c": 2.57}, "birefringence_at_long_wavelengths": 0.755, "birefringence_at_589_nm": 0.892, "abbe_number": 16, "onset_of_direct_absorption_at_1_per_μm_eV": 3.26, "onset_above_band_gap_eV": 0.11, "onset_of_direct_absorption_at_10_per_μm_eV": 4.69, "direct_absorption_at_589_nm_per_μm": 0, "efficiency_of_an_ideal_solar_cell_0.5_μm_thick_by_direct_absorption_percent": 1.9}, "ground_state": {"method": "r²SCAN+rVV10", "program": "dft", "energy_above_hull_meV_per_atom": 110, "magnetic_order": "none"}, "notes_on_the_results": {"notes": ["Every transition is moved up by 1.06 eV, which makes the least direct gap 3.16 eV, as in HSE06. That is also its band gap, to within 0.02 eV.", "The transition across r²SCAN+rVV10's least direct gap, at a point near k = (0.41, 0, −0.23), is forbidden or nearly so: its Kane energy 2|p|²/m is under 0.01 eV. The first transition at that point whose mean Kane energy is 1 eV or more lies 1.57 eV higher.", "The polarisations' onsets lie close together: their spread, from where one reaches 1 per μm to where all do, is 0.07 eV.", "Up to 10 eV, the mean ε₂, smoothed by 0.1 eV, has 5 peaks, of which the lowest in energy and the most prominent are 0.40 at 3.5 eV, 21 at 4.9 eV, 4.8 at 6.2 eV and 3.0 at 8.8 eV.", "The mean indices, the absorption, its onsets and the efficiency are from n and k averaged over the three principal polarisations, whose permittivities are the eigenvalues of the complex tensor. The electronic permittivity is the mean of those eigenvalues in the static limit, and so needn't be the mean index squared.", "Sunlight (AM1.5G) offers 1.2 mA/cm² above the band gap of 3.15 eV, of which a film 500 nm thick on a mirror, with no reflection at its front, absorbs 0.7. With only the radiative loss of a perfect absorber with that gap, a film's efficiency would be 1.9%.", "At photon energies where a polarisation has a negative ε₁ and an ε₂ under 0.05, it reflects light and hardly absorbs it, so its k counts as zero in the absorption, the onsets and the efficiency.", "Spin–orbit coupling, which is left out, narrows the least direct gap by 0.06 eV, and may move the onsets by as much."]}, "run_times": {"this_property": ["HSE06 single point with band energies (16 atoms, 40 k-points, bands at 8 k-points): 15 s on 16 vCPUs (AMD EPYC).", "r²SCAN+rVV10 single point with independent-particle optics (16 atoms, 72 k-points, 36-point k-mesh for the optics, 124 bands, k·p interpolation between the k-points): 63 s on 4 vCPUs (AMD EPYC).", "r²SCAN+rVV10 single point with independent-particle optics (16 atoms, 72 k-points, 1 k-point for the optics, 34 empty bands): 32 s on 4 vCPUs (AMD EPYC).", "Together these used 10 vCPU-minutes."]}}